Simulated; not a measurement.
{"formula": "NbCo2", "space_group": "Fd-3m", "property": "a calculation that gave no result", "of": "relaxed structure and ground state", "method": {"name": "r²SCAN-L", "program": "VASP 6.6.1", "in_general": "The crystal is relaxed with density functional theory in VASP, a plane-wave PAW code, using r²SCAN-L, a meta-GGA functional that takes the density's Laplacian in place of the orbitals' kinetic energy, with spin. DFT starts from a learned potential's guess (PET-MAD or PET-OMat) where that lies near the starting structure, and from the starting structure too where the guess goes far. A few collinear magnetic orders are tried wherever a moment survives, and the relaxation keeps the starting symmetry unless such an order lowers it. All this is at 0 K, for perfectly ordered crystals, without zero-point energy, spin–orbit coupling, a Hubbard U or long-range dispersion forces. VASP gives the energies, forces and stresses, and our own optimiser moves the atoms and the cell, with the stress corrected for the finite cutoff. With moments it converges badly in VASP at these settings. In our tests on 16 small magnets a tenth of its runs failed, and only four crystals had a result after four or more hours on 16 CPUs. Four elements that it doesn't take here converged in it to energies that seem too low by over 0.1 eV per atom, and a compound could do the same."}, "notes": ["Its times may leave out other runs that it had begun."], "structure": {"relaxed_in": null, "starting_structure": "a measured one from the Crystallography Open Database", "before_relaxation": {"space_group": "Fd-3m", "origin_choice": 2, "cell": {"a": 6.774}, "sites": [["Nb", "8a", 0.125, 0.125, 0.125], ["Co", "16d", 0.5, 0.5, 0.5]]}}, "notes_on_the_results": {"notes": ["The electrons did not reach self-consistency."]}, "run_times": {"this_calculation": ["VASP, r²SCAN-L single point, 10 runs (6 atoms): from 95 s (7×7×7 k-mesh, light settings) to 52 min (864 k-points, spin-polarised) on 4 vCPUs, summing to 2.3 h.", "VASP, r²SCAN-L single point, 4 runs (12 atoms, spin-polarised, light settings): from 5.0 min to 29 min (both of those: 216 k-points) on 16 vCPUs, summing to 79 min.", "The learned potential PET-OMat, finite-difference Hessian to precondition DFT's relaxation, 2 runs (6 atoms): 8 to 11 s each on 4 vCPUs.", "VASP, r²SCAN-L relaxation, with its SCF unconverged, 3 runs (6 atoms, spin-polarised): from 22 min (7×7×7 k-mesh) to 54 min (864 k-points) on 16 vCPUs (AMD EPYC), summing to 2.1 h.", "VASP, check of an input that wasn't run, unfinished, 3 runs: 1 to 2 s each on 16 vCPUs (AMD EPYC), summing to 4 s.", "VASP, r²SCAN-L relaxation (6 atoms, 7×7×7 k-mesh, spin-polarised, 3 steps): 16 min on 16 vCPUs (AMD EPYC).", "VASP, r²SCAN-L single point, with its SCF unconverged, 2 runs (12 atoms, 432 k-points, spin-polarised): 98 min to 2.5 h each on 16 vCPUs.", "Together these used 134 vCPU-hours."]}}